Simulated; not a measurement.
{"formula": "Cu2AgZn3", "space_group": "P4/mmm", "property": "relaxed structure and formation energy", "method": {"name": "r²SCAN", "program": "dft", "known_error": "On alloys and other crystals with few anions or none in our tests, it missed measured formation enthalpies by 0.05 eV per atom and volumes by 1.5% on average. Its competing phases and elements may have used any of our builds. Put on one zero, their energies agreed within 0.13 meV per atom in nine of ten, but about one magnetic run in fifty ended in another state."}, "notes": ["A learned potential took the relaxation's first steps, and DFT finished it. No distortion of lower symmetry was looked for, except any that an order of spins or orbitals brings, so the crystal may be unstable against one.", "The hull is built from a list of measured and predicted phases of these elements, in the same method. Most of those were relaxed by a learned potential and then loosely by DFT, which in a few left the potential's cell as it was.", "In our tests the cohesive energies of 22 transition metals missed by 0.4 eV per atom on average, and a compound carries its elements' errors in proportion.", "The states at the Fermi level are averaged over about 0.1 eV.", "A label such as Zn1 counts that element's sites, in the structure's order.", "The formation energy is relative to fcc Cu, fcc Ag and hcp Zn.", "Our list of phases has no other structure of this formula, so none was compared."], "structure": {"cell": {"a": 2.941, "c": 9.336}, "sites": [["Cu", "2g", 0, 0, 0.3464], ["Ag", "1a", 0, 0, 0], ["Zn", "1d", 0.5, 0.5, 0.5], ["Zn", "2h", 0.5, 0.5, 0.1923]], "relaxed_in": "r²SCAN", "before_relaxation": {"source": "a calculated one from the Alexandria database", "space_group": "P4/mmm", "cell": {"a": 2.922, "c": 9.937}, "sites": [["Cu", "2g", 0, 0, 0.3467], ["Ag", "1a", 0, 0, 0], ["Zn", "1d", 0.5, 0.5, 0.5], ["Zn", "2h", 0.5, 0.5, 0.1915]]}}, "values": {"formation_energy_eV_per_atom": -0.082, "energy_above_hull_meV_per_atom": 22, "cohesive_energy_eV_per_atom": 2.59, "band_gap_eV": 0.0, "states_at_fermi_level_per_eV_per_atom": 0.25, "unenhanced_sommerfeld_coefficient_mJ_per_K2_per_mol_of_atoms": 0.6, "density_g_per_cm3": 8.86, "volume_Å3_per_atom": 13.46, "magnetic_order": "none", "dimensions_of_bonding": 3, "is_polar": false, "nearest_neighbours_Å": {"Cu–Zn": 2.53, "Ag–Zn": 2.75}, "neighbours": {"Cu": "8 Zn at 2.53 Å and 5 Cu (1 at 2.87 and 4 at 2.94 Å)", "Ag": "8 Zn at 2.75 Å and 4 Ag at 2.94 Å", "Zn1": "8 Cu at 2.53 Å and 6 Zn (2 at 2.87 and 4 at 2.94 Å)", "Zn2": "4 Cu at 2.53 Å, 4 Ag at 2.75 Å and 5 Zn (1 at 2.87 and 4 at 2.94 Å)"}, "shortest_distances_of_other_pairs_Å": {"Cu–Ag": 3.23}, "lowest_mixture_of_other_formulas": [{"formula": "Cu5Zn8", "space_group": "I-43m", "share_of_atoms": 0.798, "formation_energy_eV_per_atom": -0.126, "structure_is_from": "the Materials Project"}, {"formula": "Ag", "share_of_atoms": 0.167}, {"formula": "Cu3Zn", "space_group": "Pm-3m", "share_of_atoms": 0.035, "formation_energy_eV_per_atom": -0.076, "structure_is_by_analogy": true}], "energy_above_that_mixture_meV_per_atom": 22}, "notes_on_the_results": {"notes": ["No lower state came from starting with parallel spins."]}, "run_times": {"relaxation_and_ground_state": ["The learned potential PET-MAD, first guess at the structure, which DFT may not use (6 atoms): 8 s on 4 vCPUs (AMD EPYC).", "r²SCAN single point, 5 runs (6 atoms): from 6 s (392 k-points, light settings) to 12 s (1,152 k-points) on 4 vCPUs (AMD EPYC), summing to 47 s.", "r²SCAN relaxation (6 atoms, 486 k-points, 7 steps): 22 s on 4 vCPUs (AMD EPYC).", "r²SCAN relaxation (6 atoms, 1,152 k-points, 4 steps): 7 s on 16 vCPUs (AMD EPYC).", "r²SCAN single point with band energies (6 atoms, 588 k-points, bands at 247 k-points): 18 s on 4 vCPUs (AMD EPYC).", "Together these used 8.2 vCPU-minutes."]}}